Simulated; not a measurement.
{"formula": "Ba3InB9O18", "space_group": "P6_3/m", "property": "lattice thermal conductivity", "of": {"temperature_K": 300}, "method": {"name": "harmonic phonons by finite displacements in r²SCAN", "program": "Our DFT code for the forces and phonopy 4.13 for the interpolation, with our own scripts for the force constants and sums", "known_error": "In our tests of r²SCAN, 11 of 136 crystals with a measured structure had an imaginary mode, and in 7 crystals whose lowest mode was at 20i to 73i cm⁻¹, VASP's lay within 9 cm⁻¹ of it."}, "notes": ["The remaining notes are on the crystal's structure and ground state.", "The gap in r²SCAN is typically 20 to 30% too narrow, by our tests."], "caution": "Some of these results are doubtful; see the notes after them.", "structure": {"cell": {"a": 7.169, "c": 16.518}, "sites": [["Ba", "2a", 0, 0, 0.25], ["Ba", "4f", "1/3", "2/3", 0.1276], ["In", "2b", 0, 0, 0], ["B", "6h", 0.4945, 0.1153, 0.25], ["B", "12i", 0.1672, 0.446, 0.5788], ["O", "6h", 0.0839, 0.4155, 0.25], ["O", "6h", 0.4567, 0.2899, 0.25], ["O", "12i", 0.0067, 0.2438, 0.5796], ["O", "12i", 0.1208, 0.6147, 0.5783]], "relaxed_in": "r²SCAN", "starting_structure": "a calculated one from the Materials Project"}, "values": {"conductivity_W_per_m_K": null}, "ground_state": {"method": "r²SCAN", "program": "our DFT code", "energy_above_hull_meV_per_atom": 4, "magnetic_order": "none"}, "notes_on_the_results": {"notes": ["No conductivity was calculated, since the Boltzmann equation needs every phonon to be real.", "There are imaginary modes at 3 of the 4 wavevectors that were calculated. The lowest calculated mode is 34i cm⁻¹ at Γ. It has 83% of its kinetic energy on Ba and 13% on O, and moves the atoms mostly along c. Ba moves furthest. So the crystal would distort at 0 K, unless zero-point motion prevents it. Heat can make such a structure stable, which harmonic phonons can't show."]}, "run_times": {"this_property": ["Our DFT code, r²SCAN single point, 153 runs: from 18 s (62 atoms, 24 k-points) to 68 s (124 atoms, 12 k-points) on 16 vCPUs (AMD EPYC), summing to 2.0 h.", "Our DFT code, r²SCAN DFPT permittivity and Born charges with their ground state (62 atoms, 32 k-points, further k-points of its own for the field's response): 50 s on 16 vCPUs (AMD EPYC).", "phonopy, phonon spectrum and thermal properties from given force constants (62 atoms): 23 s on 4 vCPUs (AMD EPYC).", "phonopy, phonon density of states from given force constants (62 atoms): 8 s on 4 vCPUs (AMD EPYC).", "Together these used 33 vCPU-hours."]}}